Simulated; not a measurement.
{"formula": "La2FeGaO6", "space_group": "P2_1/c", "property": "band gap", "method": {"name": "HSE06, without phonons or spin–orbit coupling", "program": "dft", "known_error": "In our tests on 44 magnetic insulators of 3d metals, HSE06 missed the measured gap, mostly an edge of absorption, by 0.7 eV on average, and was usually too wide."}, "notes": ["Whether the gap is direct is judged in the zone of the magnetic cell, which is twice as large as the crystal's primitive cell and folds its bands.", "Excitations within a partly filled d shell can absorb light far below this gap.", "The remaining notes are on the crystal's structure and ground state.", "r²SCAN+U can choose the wrong magnetic order, or give one to a crystal that really has none."], "values": {"band_gap_eV": 3.44, "gap_type": "direct", "least_direct_gap_eV": 3.44, "sizes_of_the_largest_moments_within_atomic_spheres_μB": {"Fe": 4.03, "O": 0.1}}, "structure": {"cell": {"a": 5.545, "b": 5.55, "c": 9.595, "beta": 125.24}, "sites": [["La", "4e", 0.2567, 0.0281, 0.7502], ["Fe", "2a", 0, 0, 0], ["Ga", "2d", 0.5, 0, 0.5], ["O", "4e", 0.178, 0.0131, 0.2522], ["O", "4e", 0.262, 0.7172, 0.0397], ["O", "4e", 0.3224, 0.2211, 0.0398]], "relaxed_in": "r²SCAN+U (U = 2.5 eV on Fe)", "starting_structure": "a calculated one from the Materials Project"}, "ground_state": {"method": "r²SCAN+U", "program": "dft", "energy_above_hull_meV_per_atom": 11, "band_gap_eV": 2.41, "magnetic_order": "antiferromagnetic"}, "run_times": {"this_property": ["HSE06 single point (40 atoms, 16 k-points, spin-polarised): 69 s on 32 vCPUs (AMD EPYC)."]}}